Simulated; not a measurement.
{"formula": "Ag2CuF6", "space_group": "P2_1/c", "property": "altermagnetism and spin splitting", "method": {"name": "r²SCAN+U (U = 3 eV on Cu)", "program": "dft", "known_error": "Its classing of a given order agreed with a second analysis for all 137 antiferromagnets in our tests, so it is as sure as the calculated order and structure."}, "notes": ["In the calculated order, spins are opposed in all of the Ag–Ag pairs at 3.54 Å and in all of the Ag–Cu pairs at 3.60 Å. The real crystal's pattern can be another.", "The remaining notes are on the crystal's structure and ground state.", "r²SCAN+U can choose the wrong magnetic order, or give one to a crystal that really has none.", "Where Cu is beyond divalent, the gap and the moments can be false: r²SCAN with a U gave both to LaCuO₃, whose films are paramagnetic metals (Wang et al., arXiv:2504.07369, 2025).", "With a U, an order of the d orbitals can distort a crystal far more than it really does."], "caution": "The crystal's structure or ground state is in some doubt; see the notes after the results.", "structure": {"cell": {"a": 4.864, "b": 4.769, "c": 11.173, "beta": 107.88}, "sites": [["Ag", "4e", 0.3259, 0.0097, 0.336], ["Cu", "2a", 0, 0, 0], ["F", "4e", 0.0693, 0.6718, 0.3573], ["F", "4e", 0.2545, 0.2028, 0.4931], ["F", "4e", 0.3825, 0.6772, 0.6739]], "relaxed_in": "r²SCAN+U (U = 3 eV on Cu)", "starting_structure": "a calculated one from the Open Quantum Materials Database"}, "values": {"is_altermagnet": false, "largest_spin_moment_within_a_sphere_μB": 0.76, "best_other_order_less_best_altermagnet_meV_per_magnetic_atom": -3.5}, "ground_state": {"method": "r²SCAN+U", "program": "dft", "energy_above_hull_meV_per_atom": 18, "magnetic_order": "antiferromagnetic"}, "notes_on_the_results": {"notes": ["It isn't an altermagnet, since a translation takes one spin's atoms to the other's, which makes the two spins' bands the same at every k-point. Of the orders that were searched, the best altermagnet lies 3.5 meV per Ag or Cu atom higher. That compares the best order of each sort on the structure and k-points of the search's rougher runs, and so leaves out what each gains by relaxing.", "The remaining notes are on the crystal's structure and ground state.", "The crystal's relaxation began in space group P4_2/mnm with 18 atoms in the primitive cell, and didn't keep that symmetry.", "The crystal has moments on Ag, which has no U, and in our tests on such compounds the gap in r²SCAN+U was typically a third of HSE06's."]}}